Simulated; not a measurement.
{"formula": "RbAg4Cl7", "space_group": "Immm", "property": "electric field gradients and quadrupole couplings", "method": {"name": "r²SCAN+rVV10", "program": "dft", "known_error": "In our tests on 74 crystals, 83 quadrupole couplings of various elements lay typically 10% from the measured ones, and within 25% four times in five, though small ones can be far off."}, "notes": ["The gradients are for atoms at rest. Vzz is the tensor's principal value of largest size. A coupling is the size of eQVzz/h, for the isotope's tabulated quadrupole moment Q (Stone, IAEA, INDC(NDS)-0833, 2021). A site's number counts its element's sites in the structure's order."], "caution": "Some of these results are doubtful; see the notes after them.", "structure": {"cell": {"a": 5.238, "b": 5.258, "c": 20.662}, "sites": [["Rb", "2a", 0, 0, 0], ["Ag", "4i", 0, 0, 0.3809], ["Ag", "4j", 0.5, 0, 0.2491], ["Cl", "2c", 0.5, 0.5, 0], ["Cl", "4i", 0, 0, 0.2546], ["Cl", "4j", 0.5, 0, 0.1169], ["Cl", "4j", 0.5, 0, 0.3824]], "relaxed_in": "r²SCAN+rVV10", "starting_structure": "a calculated one from the Alexandria database"}, "values": {"sites": {"Rb": {"Vzz_1e21_V_per_m2": -0.91, "asymmetry": 0.18, "isotope": "87Rb", "quadrupole_coupling_size_MHz": 2.95, "highest_NQR_line_MHz": 1.48}, "Ag1": {"Vzz_1e21_V_per_m2": null}, "Ag2": {"Vzz_1e21_V_per_m2": -5.25, "asymmetry": 0.01}, "Cl1": {"Vzz_1e21_V_per_m2": 25.0, "asymmetry": 0.0, "Vzz_axis": "along c (towards a neighbouring Ag)", "isotope": "35Cl", "quadrupole_coupling_size_MHz": 49.5, "highest_NQR_line_MHz": 24.7}, "Cl2": {"Vzz_1e21_V_per_m2": -3.73, "asymmetry": 0.09, "Vzz_axis": "along c (towards a neighbouring Ag)", "isotope": "35Cl", "quadrupole_coupling_size_MHz": 7.37, "highest_NQR_line_MHz": 3.69}, "Cl3": {"Vzz_1e21_V_per_m2": 15.6, "asymmetry": 0.53, "Vzz_axis": "along b (towards a neighbouring Ag)", "isotope": "35Cl", "quadrupole_coupling_size_MHz": 30.7, "highest_NQR_line_MHz": 16.1}, "Cl4": {"Vzz_1e21_V_per_m2": 16.0, "asymmetry": 0.49, "Vzz_axis": "along a (towards a neighbouring Ag)", "isotope": "35Cl", "quadrupole_coupling_size_MHz": 31.6, "highest_NQR_line_MHz": 16.4}}}, "ground_state": {"method": "r²SCAN+rVV10", "program": "dft", "energy_above_hull_meV_per_atom": 19, "magnetic_order": "none"}, "notes_on_the_results": {"notes": ["In 10²¹ V/m², Vzz comes out as +1.07 (asymmetry 0.10) at Ag1. That isn't given as a value, since it changes much with the k-points.", "By Löwdin's projections, Cl1's p orbital along the axis of Vzz holds 1.59 electrons, and the two across it 1.97 each on average; Cl3's p orbital along the axis of Vzz holds 1.71 electrons, and the two across it 1.94 each on average; Cl4's p orbital along the axis of Vzz holds 1.70 electrons, and the two across it 1.94 each on average. These counts move charge from anions to cations, so they compare only between sites with like neighbours, and to about 0.03 electron. In our tests such counts followed large changes of a gradient, but not always those of about 10%.", "At Rb and Ag2, a coarser mesh of k-points may change the gradient by up to a quarter, or by 0.04 × 10²¹ V/m² where it is small.", "The remaining notes are on the crystal's structure and ground state.", "The crystal's structure is within 0.1 Å of space group I4/mmm.", "The crystal's relaxation began in space group Imm2 with 12 atoms in the primitive cell, and ended within 0.03 Å of the higher symmetry of space group Immm.", "By the formula's charges, there are holes on its Ag or its anions, which r²SCAN+rVV10 may spread too far. So the real crystal may have moments or a gap, as most other salts with such holes do in our calculations."]}, "run_times": {"this_property": ["r²SCAN+rVV10 single point with electric field gradients, 2 runs (12 atoms): 10 s (320 k-points) and 52 s (720 k-points) on 16 vCPUs.", "r²SCAN+rVV10 single point (12 atoms, 320 k-points): 71 s on 16 vCPUs (Intel Xeon).", "Together these used 35 vCPU-minutes."]}}